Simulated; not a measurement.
{"formula": "Mg2Ga2Se5", "space_group": "P-3m1", "property": "orbital make-up of the electronic states", "method": {"name": "r²SCAN+rVV10, with Löwdin's projections of the states", "program": "our DFT code", "known_error": "In our tests on 61 crystals, our DFT code and VASP agreed within 0.05 eV on a centre and 1 point on a share nine times in ten, but another choice of orbitals often changes a share by 10 to 60% of itself, and typically moves a centre by 0.1 eV, or by 0.3 for an early metal's d and 0.7 for a metal's p."}, "notes": ["Our DFT code projects the states on free atoms' orbitals, made orthogonal by Löwdin's method, and our own script averages over energy, so counts and shares are approximate.", "A shell's centre is the mean energy of the middle 80% of its filled states, over all its element's atoms, and its marks are the means around their 10% and 90% points. Its count includes its share of the bonds, so a formally empty shell has one too.", "Energies are from the valence-band top, and states are counted down to −17 eV. A shell may have gaps between its marks, so its centre is a mean and needn't be a level. Weight in a distant band can pull a mark far out, and the centre too.", "The shares of the highest filled and the lowest empty state are means over any states that are degenerate with them. Those within 0.3 eV can differ, since a flatter band nearby can outweigh that state.", "The rest of the states lies in shells that aren't named, such as most elements' outer s, or in no orbital, as between the atoms. Most metals' empty p shells aren't projected on, so their neighbours' counts and shares take in part of that weight.", "These states are calculated without spin–orbit coupling, which would split Se 4p."], "caution": "The crystal's structure or ground state is in some doubt; see the notes after the results.", "values": {"filled_shells": {"Ga 4s": {"electrons_per_atom": 1.0, "centre_eV": -7.55, "lower_mark_eV": -13.7, "upper_mark_eV": -4.9}, "Ga 4p": {"electrons_per_atom": 1.7, "centre_eV": null, "lower_mark_eV": null, "upper_mark_eV": -2.3}, "Se 4p": {"electrons_per_atom": 4.8, "centre_eV": -2.52, "lower_mark_eV": -5.2, "upper_mark_eV": -0.7}}, "shares_within_0.3_eV_of_the_valence_band_top_percent": {"Se 4p": 97, "Ga 4p": 1, "the rest": 2}, "shares_within_0.3_eV_of_the_conduction_band_bottom_percent": {"Ga 4s": 39, "Se 4p": 21, "Ga 4p": 15, "the rest": 25}, "shares_of_the_highest_filled_state_percent": {"Se 4p": 97, "Ga 4p": 1, "the rest": 2}, "shares_of_the_lowest_empty_state_percent": {"Ga 4s": 43, "Se 4p": 15, "Ga 4p": 15, "the rest": 28}}, "structure": {"cell": {"a": 3.881, "c": 16.001}, "sites": [["Mg", "2d", "1/3", "2/3", 0.0995], ["Ga", "2d", "1/3", "2/3", 0.6696], ["Se", "1a", 0, 0, 0], ["Se", "2d", "1/3", "2/3", 0.3978], ["Se", "2d", "1/3", "2/3", 0.8137]], "relaxed_in": "r²SCAN+rVV10", "starting_structure": "a calculated one, made by putting other elements into a structure from the Materials Project or the Crystallography Open Database and relaxing it with the learned potential PET-OMat"}, "ground_state": {"method": "r²SCAN+rVV10", "program": "our DFT code", "energy_above_hull_meV_per_atom": 8, "magnetic_order": "none"}, "notes_on_the_results": {"notes": ["Part of Ga 4p lies far down, among the s bands, which pull its lower mark down to −13.5 eV, and can pull its centre too, which comes out at −6.01 eV, so neither is given as a value.", "The remaining notes are on the crystal's structure and ground state.", "At its size, the gap in r²SCAN+rVV10 is typically 20 to 40% too narrow, by our tests, and can be under half the real one."]}, "run_times": {"this_property": ["Our DFT code, r²SCAN+rVV10 single point with density of states (9 atoms, 243 k-points, 1,156-point k-mesh for the density of states): 15 s on 16 vCPUs (AMD EPYC)."]}}